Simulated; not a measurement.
{"formula": "Cu2ZnSnSe2S2", "space_group": "Fmm2", "property": "band gap under pressure", "method": {"name": "r²SCAN, from cells of slightly less and more volume with the shape and atoms relaxed, at 0 K", "program": "dft", "known_error": "In our tests of r²SCAN on nine mostly stiff crystals without moments, the gap's dE/d ln V was on average 1.0 eV from the measured one and its dE/dP 7 meV per GPa, though a soft crystal's error per GPa can be many times that."}, "notes": ["The slopes leave out spin–orbit coupling, which can change them.", "The remaining notes are on the crystal's structure and ground state.", "r²SCAN puts Cu's and Ag's filled d levels too high, so such a compound's gap is typically 0.6 to 1.1 eV too narrow, and can close."], "values": {"gap_slope_with_pressure_meV_per_GPa": 32.0, "gap_slope_with_log_volume_eV": -2.24, "least_direct_gap_slope_with_log_volume_eV": -2.24, "hydrostatic_bulk_modulus_GPa": 70.2}, "structure": {"cell": {"a": 7.794, "b": 7.877, "c": 11.151}, "sites": [["Cu", "8b", 0.25, 0.25, 0], ["Zn", "4a", 0, 0, 0.2283], ["Sn", "4a", 0, 0, 0.7349], ["Se", "8c", 0, 0.2388, 0.3705], ["S", "8d", 0.2447, 0, 0.1036]], "relaxed_in": "r²SCAN", "starting_structure": "a calculated one from the Materials Project"}, "ground_state": {"method": "r²SCAN", "program": "dft", "energy_above_hull_meV_per_atom": 21, "band_gap_eV": 0.14, "band_gap_with_spin_orbit_eV": 0.14, "magnetic_order": "none"}, "notes_on_the_results": {"notes": ["With 1% less and more volume (steps of 0.01 in ln V), and the shape and atoms relaxed, the pressure changes by +0.72 and −0.69 GPa, which is a bulk modulus of 70.2 GPa. Each 1% of volume changes a by 0.36%, b by 0.31% and c by 0.33%.", "The r²SCAN gap changes by +23 meV when squeezed and by −22 meV when stretched, so dE/d ln V is −2.24 eV and dE/dP is 32.0 meV per GPa.", "The gap stays direct, so the least direct gap has nearly the same slope."]}, "run_times": {"this_property": ["r²SCAN relaxation in a fixed cell, 6 runs (8 atoms, 245 k-points): from 8 s (1 step) to 22 s (6 steps) on 16 vCPUs (AMD EPYC), summing to 95 s.", "r²SCAN single point with band energies, 3 runs (8 atoms, 128 k-points, bands at 136 k-points): 33 to 40 s each on 4 vCPUs (AMD EPYC), summing to 1.9 min.", "Together these used 33 vCPU-minutes."]}}